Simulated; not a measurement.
{"film": "amorphous InGaZnO₄ of low density (5.53 g/cm³)", "defect": "one added F", "series": "Added F atoms in amorphous InGaZnO₄ of low density (5.53 g/cm³), from site to site", "method": "Plane-wave PAW DFT in our DFT code, at the one k-point (¼, ¼, ¼) and at the film's own fixed lattice. r²SCAN found the structures, with the middle of a smooth cutoff at 330 eV in the searches and then at 540 eV. HSE06, DD-PBE0 and HISS are single points at those structures, at 510 eV. DD-PBE0 has 1/ε∞ = 0.292 of exact exchange, by the film's calculated ε∞, and HISS is a double range-separated hybrid. An even number of electrons was relaxed without spin, and then tested for a lower magnetic state in r²SCAN, but not in the hybrids. \"HSE06, relaxed\" is no single point, but has each structure converged again in HSE06. At each charge DFT relaxed starting structures about the site. Where a first round of those gave a form of the wanted sort, with an even number of electrons, a learned potential proposed more. The lowest form of that sort was taken, which needn't be the lowest in the cell. Where hops were searched, it then settled, step by step, into any lower minimum that it reaches with its charge kept, either over less than 0.2 eV or, if that minimum is no hop away, by a way no higher than its lowest hop. The film wasn't annealed about it. Only the ion F⁻ was searched, between the film's atoms or in the place of an O that it pushes out. The first starts lay within about 3.5 Å of the chosen O, and were followed wherever they relaxed to. A formation energy has the Fermi level at the same method's conduction edge, counts F from ½F₂ at rest, and has Kumagai and Oba's correction for a charge's images. The edges are from a 2×2×2 mesh through Γ. Electrons that spread over more than a quarter of the atoms are the band's, and give no value. Atoms' charges and spins, lengths and harmonic wavenumbers are r²SCAN's, the last with all but the defect's own atoms held. A free energy adds the ideal gases, those atoms' modes and an O₂'s spin states, less the chosen O's three modes for each O of the film that those atoms include or replace, and no other change in the film's vibrations or edges. To see whether the glass itself had relaxed, each of r²SCAN's forms was undone and relaxed, which can miss a gain. A form one hop away wasn't, and may include one. It's the end of a hop that was recorded, and others may end lower. In, Ga and Zn count as bonded to O, F or N within 2.65, 2.35 and 2.5 Å, and to Cl within 0.35 more. Two anions are bonded within 2.1 Å, or 2.3 with Cl. A metal's count of O leaves out an added O₂. Its bond to O is broken or made if it passes that length by 0.15 Å on both sides. Coordinates are in Å from the middle of the defect's anions, or from the O that has most of a lone hole, as are a form's distances to the chosen site and to other forms. The film's change leaves out any atom that is added or taken out, with its bonds.", "film's_making": "The film is modelled by 8 cubic, periodic and stoichiometric cells of 168 atoms, with no surface and no hydrogen of their own. A learned potential cooled each from a melt, at 10 K/ps from 1,900 to 700 K, in a swollen box that it then released, which left it less dense, with wider voids. r²SCAN relaxed the cells to zero pressure, though a cube keeps a shear stress of about 1 GPa, and aged them: it put a vacancy (neutral, and +2) or a proton at each O, or a hydride beside each metal atom, relaxed, undid that and relaxed again, and kept any form that was over 0.04 eV lower with no O–O or metal–metal bond. A wider search can still find lower ones. A sputtered or ALD film isn't made so, and its structure may differ.", "known_errors": "At 30 sites of ten such defects in three compositions, r²SCAN's search was repeated with up to twice the starts and other random shakes. Of their 55 forms, 51 kept their energy within 0.05 eV. The other four differed by 0.3 to 0.5 eV (20 to 35% of r²SCAN's mean gap), two each way, so a search can miss a lower form. In cells four times as large, relaxed again in r²SCAN at the lower cutoff and with no new search, 55 formation energies moved by 0.13 eV, and 39 levels by 0.12 (root mean squares; both about 9% of that gap). Those of charged added O, of two holes and of two trapped electrons moved by up to 0.5. At the same structures, 16 r²SCAN levels differed in VASP by 0.04 eV, and 47 formation energies by 0.08 (root mean squares; 3 and 6% of that gap).", "lab_check": "No energy or level of this defect in an amorphous film was compared with a measurement, so those and their trends with composition are unchecked. In crystals, the enthalpies of making ZnF₂ and GaF₃ from their metals' oxides and F₂, with O₂ given off, were compared with measured ones, at 298 K and with r²SCAN's harmonic modes. HSE06's were 2.5% off (0.05 eV for each F; a root mean square), within our bar of 0.2 eV, r²SCAN's and DD-PBE0's 3%, and HISS's 6%. HSE06's gap of amorphous InGaZnO₄ is 21% under measured ones, and DD-PBE0's and HISS's are 8 to 9% over.", "cell": {"atoms": "In24 Ga24 Zn24 O96", "side_Å": 13.09, "film's_density_g/cm³": 5.53}, "site": "cell 5, site 166, an O that was chosen at random, apart from its cell's others", "cell's_gap_eV": {"r²SCAN": 1.24, "HSE06": 2.42, "DD-PBE0": 3.53, "HISS": 3.3, "HSE06, relaxed": 2.49}, "calculated_static_permittivity_in_the_correction": 11.0, "charges": [{"charge": "−1", "starting_structures": "54", "it_is": "a fluoride ion", "its_anions": [{"atom": "F", "its_metals_(and_how_many_O_each_has)": "Zn at 2.00 Å (3 O), In at 2.06 Å (4 O)", "Bader_charge_e": -0.76}], "from_the_chosen_site_Å": 3.68, "film's_change": {"furthest_move": "O by 2.46 Å", "move_over_0.5_Å": "3 O and 4 Zn", "bonds_broken": "1 In–O and 3 Zn–O", "bonds_made": "1 In–O and 4 Zn–O"}, "atoms_within_3.5_Å_xyz": "F 0.00 0.00 0.00; Zn 1.64 0.39 -1.07; In -0.20 -2.05 -0.11; O 1.69 -1.66 -1.33; O -0.60 -1.99 1.93; O 0.76 1.12 -2.54; O -2.45 1.23 -1.07; Zn -0.99 1.90 -2.11; O 1.17 2.08 1.87; O 3.11 1.08 -0.12; Zn 0.24 1.12 3.24; Ga 0.14 3.36 0.97", "its_own_atoms'_wavenumbers_cm⁻¹": [412, 340, 141], "of_which_the_images'_correction_in_r²SCAN_eV": 0.1, "to_add_for_a_free_energy_eV": {"against": "1 bar of F₂"}}], "notes": ["At charge −1, this is the form into which it settled while its hops were searched, 0.04 eV under the first search's lowest in r²SCAN."], "note_on_the_runs": "A run of rough relaxations has up to four, with the time of all and the steps of the longest.", "run_times": ["rough r²SCAN relaxations of a search, in our DFT code, 17 runs (168 to 169 atoms): 59 to 2,292 s each on 4 vCPUs (AMD EPYC, Intel Xeon).", "relaxations with a learned potential, and not DFT (169 atoms): 7 s on one shared H100.", "r²SCAN relaxation and single point, in our DFT code, 3 runs (168 to 169 atoms): 224 to 603 s each on 8 vCPUs (AMD EPYC, Intel Xeon).", "single points in HSE06, DD-PBE0, HISS, with the search for lower states, in our DFT code, 2 runs (169 atoms): 44 to 52 s each on one H100.", "HSE06 relaxation and single point, in our DFT code, 2 runs (169 atoms): 24 to 32 s each on one H100.", "r²SCAN force constants by finite differences, in our DFT code, 3 runs (168 to 169 atoms): 204 to 303 s each on 8 vCPUs (AMD EPYC, Intel Xeon).", "the molecule F₂ in each method, with its modes, in our DFT code (2 atoms): 455 s on 8 vCPUs (Intel Xeon).", "rough r²SCAN relaxations of a search, in our DFT code (168 atoms): 53 s on 8 vCPUs (AMD EPYC).", "single points in HSE06, DD-PBE0, HISS, with the search for lower states, in our DFT code (168 atoms): 41 s on one H200.", "HSE06 relaxation and single point, in our DFT code (168 atoms): 25 s on one H200.", "single points in r²SCAN, HSE06, DD-PBE0, HISS, with the search for lower states, in our DFT code (168 atoms): 127 s on one H200.", "single points in HSE06, with the search for lower states, in our DFT code (168 atoms): 36 s on one H200."]}